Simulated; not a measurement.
{"formula": "Sr2CrPd3As4", "space_group": "P-4m2", "property": "magnetic moments under pressure", "method": {"name": "r²SCAN, from cells of slightly less and more volume with the shape and atoms relaxed, at 0 K", "program": "dft", "known_error": "In our tests of r²SCAN on three strongly magnetic metals, the net moment's fall with pressure was within 12% of the measured one in two of them, but three times too small in YFe₂, and in 29 crystals whose d ln m/d ln V was 1 or more, another meta-GGA found no magnetic order in half, and typically differed by a factor of two in the rest."}, "notes": ["The remaining notes are on the crystal's structure and ground state.", "r²SCAN puts the magnetic metals Cr, Fe and Co too low in energy beside many of their compounds, so one that has been made can seem unstable, most of all where that element is among its competing phases.", "r²SCAN can give a metal moments that are too large, or that the real one lacks, and can choose the wrong order."], "structure": {"cell": {"a": 4.402, "c": 10.388}, "sites": [["Sr", "2g", 0, 0.5, 0.2566], ["Cr", "1a", 0, 0, 0], ["Pd", "1b", 0.5, 0.5, 0], ["Pd", "2g", 0, 0.5, 0.6202], ["As", "1c", 0.5, 0.5, 0.5], ["As", "1d", 0, 0, 0.5], ["As", "2g", 0, 0.5, 0.8668]], "relaxed_in": "r²SCAN", "starting_structure": "a calculated one from the Alexandria database"}, "values": {"log_moment_slope_with_log_volume": 0.61, "hydrostatic_bulk_modulus_GPa": 86.8}, "ground_state": {"method": "r²SCAN", "program": "dft", "energy_above_hull_meV_per_atom": 47, "magnetic_order": "antiferromagnetic"}, "notes_on_the_results": {"notes": ["With 2% less and more volume (steps of 0.02 in ln V), and the shape and atoms relaxed, in the same magnetic order, the pressure changes by +1.82 and −1.65 GPa, which is a bulk modulus of 86.8 GPa. Each 1% of volume changes a by 0.40% and c by 0.20%.", "The integral of the spin density's size, which is 0.47 μB per atom, changes by −1.27% when squeezed and by +1.19% when stretched, so d ln m/d ln V is 0.61."]}, "run_times": {"this_property": ["r²SCAN relaxation in a fixed cell, 5 runs (20 atoms, 256 k-points, spin-polarised): from 45 s (3 steps) to 2.8 min (4 steps) on 16 vCPUs, summing to 6.5 min."]}}